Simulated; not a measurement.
{"step": "Rh(CH2CHCH2)3* → Rh(CH2CHCH2)2(CH2CHCH)* + H*", "face": "Rh(111)", "about": "Part of a network of reactions for the thermal atomic layer deposition of Rh on itself. The slab was cut from the crystal at rev-vdW-DF2's lattice (a = 3.811 Å), and is 6.6 Å thick, with its lowest 50% of atoms held. In rev-vdW-DF2's tests of this slab with Cl, CO and an adatom, a finer k-mesh than the energies' moved an energy of adsorption by up to 0.01 eV (0.6%), a wider cell (where the site was the same) by 0.04 eV (2.1%), and more held layers by 0.06 eV (3.0%), where the percentages are of those energies' mean size. The clean slab has no moment in rev-vdW-DF2, but r²SCAN+rVV10 has a magnetic state that is 3 meV an atom lower, which isn't used.", "method": "Plane-wave PAW DFT in our DFT code. rev-vdW-DF2 made the structures and vibrations, from starts that learned potentials proposed, and r²SCAN+rVV10, optB88-vdW and RPBE are single points on those structures. optB88-vdW is close kin to rev-vdW-DF2, so their agreement shows little, and RPBE has no dispersion, so it binds large fragments too weakly. A star marks what is adsorbed. Each fragment is alone in its cell on a clean face, where a film that grows is crowded and rough. Energies are electronic, with no zero-point energy unless they say so. The slab is Rh100, with its lowest 50 atoms held, in a cell of 1.57 nm² by 27.5 Å, with a dipole correction. Its k-mesh is 2×2 shifted for structures and 3×3 for energies, which are extrapolated from a Gaussian smearing of 0.2 eV. Each energy had a search for lower electronic states. rev-vdW-DF2's also tested for a magnet, and the other methods have spin only where it found one. Wavenumbers are with the slab held still, so by the reduced mass the stretch of a bond to one of its atoms is too low, by up to about half where that atom is much the lighter. Reactants and products are each at their lowest found, and apart, from runs that aren't among those timed here. For a metal complex that any cycle doses, a whole silane, H2, O2, O3 and N2O, that is only among the forms in which it lands from the gas. Free molecules and solids were relaxed in rev-vdW-DF2 too, in cells and meshes of their own, and each method has one cutoff for them and the slab. Atoms count as bonded within 1.22 times the sum of their covalent radii plus 0.1 Å, and hollows of different stacking aren't told apart.", "search": "The learned potential PET-MAD began 18 scans and 40 guesses with the bonds half made, and refined the lowest, which it also tried at 24 other places. Another learned potential climbed from 32 copies of the lowest tops. A second search began from a low pose of Rh(CH2CHCH2)3* that DFT had relaxed. DFT tried 6 of the lowest paths, and a lower one may exist. Moves between sites and conformers are taken to be faster than the step. One calculator jumped between all these structures, which is the likely cause of any warning on its trajectory's energy.", "known_errors": ["Against 15 barriers of small molecules on Ru, Rh, Ir and NiAl, derived from measurements (three are those of functionals that match molecular beams, one of them RPBE), the mean absolute error was 0.41 eV (46% of the mean size) in rev-vdW-DF2, 0.50 (55%) in r²SCAN+rVV10, 0.35 (39%) in optB88-vdW and 0.16 (18%) in RPBE. On average rev-vdW-DF2 put the 7 from the gas 0.56 eV (77%) too low, the 5 splittings on the surface 0.29 eV (31%) too low and the 3 recombinations 0.28 eV (22%) too high. In rev-vdW-DF2, 29 differences between them of over 0.2 eV (0.87 on average) were 58% off, and 86% had the right sign. So rev-vdW-DF2 missed our pass mark (0.2 eV and 25%, with differences under 50% off and 85% right in sign). RPBE met it. Trends between faces are barely tested. No measured case had a halogen, a precursor or a large ligand, or was on Mo or a silicide.", "In all 26 whole reactions that were checked against tabulated enthalpies (of metal halides, carbonyls and RuO₄), all four methods put the way from the gaseous precursor to the film too far uphill, by a mean 1.6 to 1.9 eV a molecule (47% to 57% of the mean size). Their spread doesn't show this error, and how it's shared among the steps is unknown.", "A random 162 steps were searched again on PET-MAD alone, about three times as hard and from another seed. In rev-vdW-DF2 its top was over 0.1 eV lower (about 14% of a typical barrier) in 24, and that much higher in 11. Only 10 of the lower ones were converged saddles that lead to the products, and those were at most 0.5 eV lower.", "As a test of the program alone, VASP made r²SCAN+rVV10 single points on the same structures for 1099 steps of smaller fragments without spin. Its barriers differed from our DFT code's by a mean 0.004 eV (0.6% of their mean size), and by at most 0.03."], "outcome": "The top is a saddle that was converged on DFT's forces, with a negative curvature along its mode. DFT relaxations from its two sides gave the structures before and after it. Those could stop at 0.05 eV/Å, so either may be a shelf and no true minimum.", "top_above_the_reactants_eV": {"rev-vdW-DF2": 0.2, "r²SCAN+rVV10": 0.2, "optB88-vdW": 0.23, "RPBE": 0.22, "range": "0.03 eV, 14% of their mean size (0.03 eV without RPBE)"}, "top_above_the_free_molecule_eV": {"rev-vdW-DF2": -2.67, "r²SCAN+rVV10": -3.19, "optB88-vdW": -2.61, "RPBE": 0.0, "range": "3.19 eV, 151% of their mean size (0.58 eV without RPBE)", "signs": "too near zero to tell"}, "reaction_energy_eV": {"rev-vdW-DF2": -0.78, "r²SCAN+rVV10": -0.87, "optB88-vdW": -0.7, "RPBE": -0.73, "range": "0.17 eV, 22% of their mean size (0.17 eV without RPBE)", "signs": "agree"}, "rates": {"about": "By transition-state theory, at kT/h over the highest in free energy of the top and the two sides, with no tunnelling, diffusion or count of equivalent paths. Where two fragments meet, a constant is per site, and is to be multiplied by both coverages. The adsorbate's atoms vibrate harmonically on a rigid slab, with imaginary modes and those under 50 cm⁻¹ raised to that, which understates the entropy of what is loosely bound.", "°C": [200, 300, 400], "forward": {"rev-vdW-DF2_zero_point_change_to_the_top_eV": -0.1, "rev-vdW-DF2_prefactor_over_the_top_at_300_°C_per_s": "9.1e+12", "log10_rate_constant_per_s": {"rev-vdW-DF2": [11.9, 12.1, 12.3], "r²SCAN+rVV10": [11.9, 12.1, 12.3], "optB88-vdW": [11.5, 11.8, 12.0], "RPBE": [11.7, 12.0, 12.2], "range": [0.4, 0.3, 0.3], "range_without_RPBE": [0.4, 0.3, 0.3]}}, "backward": {"rev-vdW-DF2_zero_point_change_to_the_top_eV": 0.03, "rev-vdW-DF2_prefactor_over_the_top_at_300_°C_per_s": "5.7e+12", "log10_rate_constant_per_s": {"rev-vdW-DF2": [2.0, 3.9, 5.2], "r²SCAN+rVV10": [1.1, 3.1, 4.6], "optB88-vdW": [2.5, 4.3, 5.6], "RPBE": [2.3, 4.2, 5.5], "range": [1.4, 1.2, 1.0], "range_without_RPBE": [1.4, 1.2, 1.0]}}, "from_the_gas": {"about": "Of an ideal gas that is trapped at every collision, and then either leaves or takes this step, on 15 sites a nm².", "collisions_per_site_and_s_at_10_Pa": [5400.0, 4900.0, 4500.0], "log10_chance_per_collision": {"rev-vdW-DF2": [0.0, 0.0, 0.0], "r²SCAN+rVV10": [0.0, 0.0, 0.0], "optB88-vdW": [0.0, 0.0, 0.0], "RPBE": [-4.4, -4.6, -4.8], "range": [4.4, 4.6, 4.8], "range_without_RPBE": [0.0, 0.0, 0.0]}}}, "in_rev-vdW-DF2": {"apart": {"Rh(CH2CHCH2)3*": "Rh to 3 Rh; C to 1 Rh (×3); C to 2 Rh; H to 1 Rh", "Rh(CH2CHCH2)2(CH2CHCH)*": "Rh to 3 Rh; C to 1 Rh (×6)", "H*": "H to 3 Rh"}, "along_the_path": {"before": {"eV_against_the_top_on_the_structures_mesh": -0.2, "parting_C23–H24_Å": 1.18, "bonded": "Rh to 3 Rh; C to 1 Rh (×3); C to 2 Rh; H to 1 Rh"}, "top": {"eV_against_the_top_on_the_structures_mesh": 0.0, "parting_C23–H24_Å": 1.56, "bonded": "Rh to 3 Rh; C to 1 Rh (×3); C to 2 Rh; H to 1 Rh"}, "after": {"eV_against_the_top_on_the_structures_mesh": -0.62, "parting_C23–H24_Å": 3.04, "bonded": "Rh to 3 Rh; C to 1 Rh (×3); C to 2 Rh; H to 3 Rh"}}, "at_the_top": {"bonds_to_the_slab_Å": {"Rh1–Rh(s)": [2.61, 2.62, 2.67], "C7–Rh(s)": [2.11], "C10–Rh(s)": [2.12], "C18–Rh(s)": [2.09], "C23–Rh(s)": [2.12, 2.17], "H24–Rh(s)": [1.62]}, "own_bonds_Å": {"Rh1–C2": 2.18, "Rh1–C5": 2.27, "C2–C5": 1.41, "C5–C7": 1.47, "Rh1–C13": 2.22, "C10–C13": 1.48, "Rh1–C15": 2.14, "C13–C15": 1.42, "Rh1–C21": 2.22, "C18–C21": 1.49, "C21–C23": 1.46}, "bader_charge_e": -0.22, "bader_charges_e": {"Rh1": 0.35, "C2": -0.09, "C5": -0.06, "C7": -0.1, "C10": -0.11, "C13": -0.06, "C15": -0.09, "C18": -0.11, "C21": -0.05, "C23": -0.21}, "work_function_eV": {"clean": 5.42, "with_it": 4.57}, "d_band_centre_of_the_bonded_atoms_when_clean_eV": -1.77, "largest_move_of_a_slab_atom_Å": 0.18, "wavenumbers_cm-1": "743i 65 84 89 117 143 158 166 190 204 223 229 260 297 331 368 387 403 405 409 420 471 494 509 514 563 616 618 631 737 768 800 870 877 884 914 920 935 947 969 977 990 992 1010 1016 1040 1099 1161 1166 1191 1208 1213 1283 1346 1353 1372 1385 1397 1456 1469 1874 2843 2890 2891 2935 2960 2972 2975 2991 3003 3009 3016 3020 3090 3092", "structure_Å": "Rh1 0.00 0.00 2.14; C2 -1.11 0.66 3.89; H3 -1.88 -0.06 4.18; H4 -0.39 0.90 4.69; C5 -1.40 1.61 2.90; H6 -0.79 2.52 2.85; C7 -2.72 1.70 2.25; H8 -3.16 2.70 2.39; H9 -3.42 0.93 2.59; C10 2.91 1.36 2.26; H11 3.23 2.38 2.53; H12 3.76 0.66 2.34; C13 1.77 0.92 3.10; H14 1.32 1.72 3.70; C15 1.59 -0.42 3.51; H16 2.26 -1.18 3.10; H17 1.18 -0.65 4.50; C18 0.04 -3.14 2.15; H19 1.05 -3.14 2.59; H20 -0.44 -4.11 2.37; C21 -0.83 -2.01 2.59; H22 -0.94 -1.93 3.68; C23 -2.04 -1.79 1.80; H24 -2.75 -3.19 1.79; H25 -2.84 -1.27 2.35; Rh(s) -1.40 -0.76 0.07; Rh(s) 1.37 -0.77 0.04; Rh(s) 0.00 1.61 0.01; Rh(s) -2.69 1.60 0.14; Rh(s) 2.69 1.58 0.17; Rh(s) 0.07 -3.12 0.06; Rh(s) -2.68 -3.08 0.18"}}, "notes": ["Whatever has over nine atoms other than H is in a wider cell than the rest. Each energy is taken against its own cell's clean slab."], "doubts": ["Some of these results are doubtful; see the notes after them."], "notes_on_the_results": {"doubts": ["On PET-MAD the molecule broke as it landed in 8 of 64 tries, so it probably also has a faster way to split than this one."]}, "run_times": ["a search for a fragment's poses with the learned potential PET-MAD (125 atoms): 641 s on 16 vCPUs (AMD EPYC).", "a search for a step's saddles with the learned potential PET-MAD, 2 runs (125 atoms): 2,178 to 2,391 s each on 16 vCPUs (AMD EPYC, AMD EPYC 9755).", "rev-vdW-DF2 search for a saddle and its ends in our DFT code, with the learned potential PET-MAD choosing the steps, 3 runs (125 atoms): 1,607 to 4,843 s each on 16 vCPUs (AMD EPYC, Intel Xeon Platinum 8259CL).", "rev-vdW-DF2 relaxation of a slab in our DFT code (100 atoms): 59 s on 16 vCPUs (AMD EPYC).", "rev-vdW-DF2 single point on a slab in our DFT code, with a search for lower electronic states, 3 runs (100 to 125 atoms): 39 to 3,410 s each on 16 vCPUs (AMD EPYC, Intel Xeon Platinum 8259CL).", "r²SCAN+rVV10 single point on a slab in our DFT code, with a search for lower electronic states, 2 runs (100 to 125 atoms): 298 to 1,375 s each on 16 vCPUs (AMD EPYC, Intel Xeon Platinum 8259CL).", "optB88-vdW single point on a slab in our DFT code, with a search for lower electronic states, 2 runs (100 to 125 atoms): 86 to 315 s each on 16 vCPUs (AMD EPYC, AMD EPYC 9755).", "RPBE single point on a slab in our DFT code, with a search for lower electronic states, 2 runs (100 to 125 atoms): 68 to 219 s each on 16 vCPUs (AMD EPYC, AMD EPYC 9755).", "searches for saddles and their ends with a learned potential, and not DFT (125 atoms): 25 s on one shared H100.", "rev-vdW-DF2 force constants of an adsorbate by finite differences in our DFT code, 5 runs (125 atoms): 1,825 to 3,078 s each on 16 vCPUs (AMD EPYC 9755, Intel Xeon 6975P-C)."]}